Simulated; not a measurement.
{"formula": "Ni2CoSe4", "space_group": "P-1", "property": "Bader charges", "method": {"name": "r²SCAN, with Bader's analysis of the density", "program": "our DFT code", "known_error": "In our tests on over 100 crystals, our DFT code's and VASP's mean charges of an element differed by 0.01 e in the median, and by about 0.3 e at most, in perchlorates, where our DFT code's match a calculation with all the electrons."}, "notes": ["Sites are numbered by element in the order of the structure's list, and are given only where an element's atoms differ by 0.05 e or more.", "A Bader charge is not an oxidation state: in a salt it's usually smaller, and in an alloy it also counts how the atoms share the space.", "Our own script averages the atoms' charges, and gives any maximum of the density on a bond between two like atoms of a non-metal or metalloid to those atoms.", "Electrons between the atoms, as in an electride, count as an atom's unless the density has a maximum there.", "The remaining notes are on the crystal's structure and ground state.", "Without a U, r²SCAN can turn an insulating sulfide or selenide with moments into a metal, as r²SCAN did GaV₄S₈ in our tests, though most such metals had no gap in HSE06 either."], "caution": "The crystal's structure or ground state is in some doubt; see the notes after the results.", "structure": {"cell": {"a": 3.742, "b": 5.988, "c": 6.029, "alpha": 64.01, "beta": 86.16, "gamma": 76.96}, "sites": [["Ni", "2i", 0.3552, 0.449, 0.3089], ["Co", "1a", 0, 0, 0], ["Se", "2i", 0.0904, 0.7594, 0.4455], ["Se", "2i", 0.4142, 0.2451, 0.0397]], "relaxed_in": "r²SCAN", "starting_structure": "a calculated one from the Alexandria database"}, "values": {"mean_charges_e": {"Ni": 0.48, "Co": 0.57, "Se": -0.38}, "charges_of_unlike_sites_e": {"Se1": -0.34, "Se2": -0.42}, "mean_basin_volumes_Å3": {"Ni": 11.3, "Co": 10.7, "Se": 21.2}}, "ground_state": {"method": "r²SCAN", "program": "our DFT code", "energy_above_hull_meV_per_atom": 70, "magnetic_order": "antiferromagnetic"}, "notes_on_the_results": {"notes": ["The remaining notes are on the crystal's structure and ground state.", "The crystal lies 70 meV per atom above another structure of this formula, one built by analogy with a form of Ni₂CoS₄, in space group Imma.", "DFT often gives a metal weak moments that the real one lacks, so this one's may not be real."]}, "run_times": {"this_property": ["Our DFT code, r²SCAN single point with Bader charges (14 atoms, 432 k-points, spin-polarised): 2.4 min on 16 vCPUs (Intel Xeon)."]}}